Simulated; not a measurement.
{"formula": "Ba3SrMg8", "space_group": "R3m", "property": "optical response and colour of a metal", "method": {"name": "r²SCAN", "program": "dft", "known_error": "In our tests on 21 metals, its reflectance near 633 nm missed the measured one by 4 percentage points in the median, but by 19 to 28 in copper, TiN and AuAl₂, and in an earlier test by 38 in VN."}, "notes": ["The spectrum is that of independent particles, without local fields or spin–orbit coupling. The free electrons' damping isn't calculated, but taken as 0.1 eV. The transitions between bands are smeared by 0.1 eV, and their lifetimes, which would smooth peaks and dips, are left out.", "A reflectance is a flat surface's at normal incidence, and the colour is that of its mirror reflection in daylight. They and ε are means over polarisations. The film is free-standing and has that mean ε, and the sunlight is AM1.5G. The sphere is far smaller than the wavelength, and a value for a range is a mean over photon energy. The dip is the lowest clear local minimum from 390 to 750 nm, and its place is only rough.", "The lowest plasmon is taken as the first energy at which ε₁ rises through zero with an ε₂ under 2, or under 5 if that zero is sharp. The strongest peak of energy loss can lie far higher. Over 8 eV ε₁ often grazes zero, so the plasmon can be many eV wide, and another zero could have counted. Its energy hasn't been tested against measurement."], "caution": "The crystal's structure or ground state is in some doubt; see the notes after the results.", "values": {"unscreened_plasma_energy_of_free_electrons_eV": 3.01, "least_unscreened_plasma_energy_over_polarisations_eV": 2.82, "polarisation_of_plasmon_and_onset": "none, as they are those of the mean ε", "lowest_plasmon_eV": 8.97, "interband_onset_eV": null, "reflectance_percent": {"450 nm": 54, "550 nm": 63, "633 nm": 74, "650 nm": 75}, "permittivity_at_633_nm": {"ε1": -11, "ε2": 7.9}, "dip_in_reflectance": {"wavelength_nm": 480, "reflectance_percent": 48}, "interband_ε2": {"0.5 eV": 77, "0.75 eV": 65, "1 eV": 37, "1.25 eV": 19, "1.5 eV": 18, "2 eV": 7.3, "3 eV": 6.7, "5 eV": 1.9}, "plasmonic_quality_−ε1/ε2_at_633_nm": 1.4, "colour_CIELAB": {"L*": 84, "a*": 7, "b*": 10, "C*": 12}, "sunlight_absorbed_by_an_opaque_piece_percent": 30, "daylight_through_a_10_nm_film_percent": 48, "width_of_hyperbolic_range_eV": 0.0, "absorption_of_a_small_sphere_in_water_um2_per_um3": {"400 to 700 nm": 31, "700 to 1350 nm": 4.6}, "mean_interband_ε2_from_800_to_2500_nm": 41}, "structure": {"cell": {"a": 6.577, "c": 32.207}, "sites": [["Ba", "3a", 0, 0, 0], ["Ba", "3a", 0, 0, 0.1251], ["Ba", "3a", 0, 0, 0.5], ["Sr", "3a", 0, 0, 0.6247], ["Mg", "3a", 0, 0, 0.312], ["Mg", "3a", 0, 0, 0.813], ["Mg", "9b", 0.1656, 0.8344, 0.8967], ["Mg", "9b", 0.1681, 0.8319, 0.3948]], "relaxed_in": "r²SCAN", "starting_structure": "a calculated one from the Alexandria database"}, "ground_state": {"method": "r²SCAN", "program": "dft", "energy_above_hull_meV_per_atom": 13, "magnetic_order": "none"}, "notes_on_the_results": {"notes": ["The free electrons' plasma energy is 3.01 eV (3.1 across c and 2.8 along c). With the transitions between bands, the lowest plasmon lies at 8.97 eV, where the mean ε₁ rises through zero and ε₂, with the free electrons' part, is 0.22.", "Up to 8 eV, the mean ε₂ of the transitions between bands has a local peak of 8.9 at 2.7 eV. It is already over 1 at 0.3 eV, the lowest energy that is looked at, so no onset is given. A clear window, in which it stays under 1 just above the plasmon, is looked for only where the plasmon lies under 5 eV.", "Between 0.5 and 5 eV, a small sphere of it in water absorbs with its most prominent peak at 2.47 eV, where its cross-section for each volume is 40 μm² per μm³ and ε is −4.0 + 6.4i. By 5 eV that cross-section has risen further, to 251. The sphere's plasmon needs ε₁ near −3.5 and a small ε₂.", "The remaining notes are on the crystal's structure and ground state.", "Another structure of this formula, one built by analogy with a form of Li₈Ba₃Sr, in space group P3m1, lies 8 meV per atom below the crystal."]}, "run_times": {"this_property": ["r²SCAN single point with independent-particle optics (12 atoms, 196 k-points, 190 bands, k·p interpolation between the k-points): 2.6 min on 4 vCPUs (AMD EPYC)."]}}